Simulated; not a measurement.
{"formula": "Ni4PdCu", "space_group": "C2/m", "property": "relaxed structure and formation energy", "method": {"name": "r²SCAN", "program": "dft", "known_error": "On magnetic metals in our tests, it missed measured formation enthalpies by 0.08 eV per atom and volumes by 2% on average. Its competing phases and elements may have used any of our builds. Put on one zero, their energies agreed within 0.13 meV per atom in nine of ten, but about one magnetic run in fifty ended in another state."}, "notes": ["A learned potential took the relaxation's first steps, and DFT finished it. No distortion of lower symmetry was looked for, except any that an order of spins or orbitals brings, so the crystal may be unstable against one.", "The hull is built from a list of measured and predicted phases of these elements, in the same method. Most of those were relaxed by a learned potential and then loosely by DFT, which in a few left the potential's cell as it was.", "In our tests the cohesive energies of 22 transition metals missed by 0.4 eV per atom on average, and a compound carries its elements' errors in proportion.", "The states at the Fermi level are averaged over about 0.1 eV.", "A label such as Ni1 counts that element's sites, in the structure's order.", "The formation energy is relative to ferromagnetic fcc Ni, fcc Pd (ferromagnetic in r²SCAN, unlike the real metal; the moments lower that metal by about 10 meV per Pd atom) and fcc Cu.", "Our list of phases has no other structure of this formula, so none was compared.", "r²SCAN can give a metal moments that are too large, or that the real one lacks, and can choose the wrong order."], "structure": {"cell": {"a": 8.017, "b": 3.565, "c": 5.075, "beta": 108.18}, "sites": [["Ni", "4i", 0.3268, 0, 0.6593], ["Ni", "4i", 0.3322, 0, 0.1746], ["Pd", "2a", 0, 0, 0], ["Cu", "2c", 0, 0, 0.5]], "relaxed_in": "r²SCAN", "before_relaxation": {"source": "a calculated one from the Alexandria database", "space_group": "C2/m", "cell": {"a": 8.118, "b": 3.605, "c": 5.127, "beta": 108.28}, "sites": [["Ni", "4i", 0.3267, 0, 0.6585], ["Ni", "4i", 0.3322, 0, 0.1728], ["Pd", "2a", 0, 0, 0], ["Cu", "2c", 0, 0, 0.5]]}}, "values": {"formation_energy_eV_per_atom": 0.05, "energy_above_hull_meV_per_atom": 91, "cohesive_energy_eV_per_atom": 4.38, "band_gap_eV": 0.0, "states_at_fermi_level_per_eV_per_atom": 1.2, "unenhanced_sommerfeld_coefficient_mJ_per_K2_per_mol_of_atoms": 2.82, "density_g_per_cm3": 9.75, "volume_Å3_per_atom": 11.48, "magnetic_order": "ferromagnetic", "kind_of_order_is_decided_in_this_method": true, "net_moment_μB_per_formula_unit": 3.11, "dimensions_of_bonding": 3, "is_polar": false, "nearest_neighbours_Å": {"Ni–Ni": 2.46, "Ni–Cu": 2.49, "Ni–Pd": 2.53}, "neighbours": {"Ni1": "7 Ni at 2.46 to 2.60 Å, 3 Cu (1 at 2.49 and 2 at 2.54 Å) and 2 Pd at 2.57 Å [cuboctahedron]", "Ni2": "7 Ni at 2.47 to 2.60 Å, 2 Cu at 2.52 Å and 3 Pd (1 at 2.53 and 2 at 2.55 Å) [cuboctahedron]", "Pd": "10 Ni (2 at 2.53, 4 at 2.55 and 4 at 2.57 Å) and 2 Cu at 2.54 Å [cuboctahedron]", "Cu": "10 Ni (2 at 2.49, 4 at 2.52 and 4 at 2.54 Å) and 2 Pd at 2.54 Å [cuboctahedron]"}, "shortest_distances_of_other_pairs_Å": {"Pd–Pd": 3.57, "Cu–Cu": 3.57}, "lowest_mixture_of_other_formulas": [{"formula": "Ni", "share_of_atoms": 0.667}, {"formula": "PdCu", "space_group": "Pm-3m", "share_of_atoms": 0.333, "formation_energy_eV_per_atom": -0.124, "structure_is_from": "the Materials Project"}], "energy_above_that_mixture_meV_per_atom": 91}, "run_times": {"relaxation_and_ground_state": ["The learned potential PET-OMat, first guess at the structure, which DFT may not use (6 atoms): 10 s on 4 vCPUs (AMD EPYC).", "r²SCAN single point, 6 runs (6 atoms): from 14 s (672 k-points, light settings) to 66 s (672 k-points, spin-polarised, light settings) on 4 vCPUs, summing to 2.9 min.", "r²SCAN single point, 21 runs (spin-polarised): from 9 s (12 atoms, 324 k-points, light settings) to 61 s (12 atoms, 784 k-points) on 16 vCPUs, summing to 8.1 min.", "r²SCAN relaxation, 5 runs (spin-polarised): from 11 s (6 atoms, 576 k-points, 6 steps) to 45 s (12 atoms, 784 k-points, 4 steps) on 16 vCPUs (AMD EPYC), summing to 2.0 min.", "r²SCAN single point, 2 runs (6 atoms, 672 k-points, spin-polarised, light settings): 2.1 to 5.5 min each on 4 vCPUs (Intel Xeon).", "r²SCAN single point, 3 runs (12 atoms, 324 k-points, spin-polarised, light settings): 22 s to 2.4 min each on 16 vCPUs, summing to 3.4 min.", "r²SCAN single point (12 atoms, 360 k-points, spin-polarised, light settings): 5.2 min on 32 vCPUs (Intel Xeon).", "r²SCAN single point, with its SCF unconverged (12 atoms, 360 k-points, spin-polarised, light settings): 2.4 min on 16 vCPUs (AMD EPYC).", "r²SCAN single point with band energies, 2 runs (6 atoms, 1,568 k-points, spin-polarised): 18 s (bands at 437 k-points) and 71 s (bands at 436 k-points) on 16 vCPUs.", "Together these used 8.2 vCPU-hours."]}}